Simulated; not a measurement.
{"formula": "K5CoO2S", "space_group": "P4/mmm", "property": "relaxed structure and formation energy", "method": {"name": "r²SCAN+rVV10", "program": "dft"}, "notes": ["A learned potential took the relaxation's first steps, and DFT finished it. No distortion of lower symmetry was looked for, except any that an order of spins or orbitals brings, so the crystal may be unstable against one.", "The hull is built from a list of measured and predicted phases of these elements, in the same method. Most of those were relaxed by a learned potential and then loosely by DFT, which in a few left the potential's cell as it was.", "In our tests the cohesive energies of 22 transition metals missed by 0.4 eV per atom on average, and a compound carries its elements' errors in proportion.", "A label such as K1 counts that element's sites, in the structure's order.", "Our list of phases has no other structure of this formula, so none was compared.", "Its gap is called direct or indirect in the zone of the magnetic cell, which is twice as large as the crystal's primitive cell and folds its bands.", "Without a U, the gap in r²SCAN+rVV10 of a compound with moments on an open d shell can be several times too narrow.", "r²SCAN+rVV10 can choose the wrong magnetic order, or give one to a crystal that really has none."], "structure": {"cell": {"a": 5.201, "c": 8.632}, "sites": [["K", "1a", 0, 0, 0], ["K", "4i", 0, 0.5, 0.2563], ["Co", "1b", 0, 0, 0.5], ["O", "2g", 0, 0, 0.299], ["S", "1c", 0.5, 0.5, 0]], "relaxed_in": "r²SCAN+rVV10", "before_relaxation": {"source": "a calculated one, made by putting other elements into a structure from the Materials Project or the Crystallography Open Database and relaxing it with the learned potential PET-OMat", "space_group": "P4/mmm", "cell": {"a": 5.327, "c": 8.762}, "sites": [["K", "1a", 0, 0, 0], ["K", "4i", 0, 0.5, 0.2554], ["Co", "1b", 0, 0, 0.5], ["O", "2g", 0, 0, 0.2981], ["S", "1c", 0.5, 0.5, 0]]}}, "values": {"formation_energy_eV_per_atom": -1.245, "energy_above_hull_meV_per_atom": 1, "cohesive_energy_eV_per_atom": 3.29, "band_gap_eV": 0.81, "gap_is_direct": true, "least_direct_gap_eV": 0.81, "density_g_per_cm3": 2.27, "volume_Å3_per_atom": 25.94, "magnetic_order": "antiferromagnetic", "kind_of_order_is_decided_in_this_method": true, "net_moment_μB_per_formula_unit": 0.0, "dimensions_of_bonding": 3, "is_polar": false, "nearest_neighbours_Å": {"Co–O": 1.73, "K–O": 2.58, "K–S": 3.41}, "neighbours": {"K1": "2 O at 2.58 Å (180° apart), 8 K at 3.41 Å and 4 S at 3.68 Å [KO₂S₄ octahedron, uneven bonds]", "K2": "2 O at 2.63 Å (164° apart), 2 Co at 3.34 Å, 2 K at 3.41 Å and 2 S at 3.41 Å", "Co": "2 O at 1.73 Å (180° apart)", "O": "1 Co at 1.73 Å and 5 K (1 at 2.58 and 4 at 2.63 Å) [OCoK₅ octahedron, angles 82 to 98°]", "S": "12 K (8 at 3.41 and 4 at 3.68 Å) [SK₁₂ cuboctahedron]"}, "lowest_mixture_of_other_formulas": [{"formula": "K3CoO2", "space_group": "Pnma", "share_of_atoms": 0.667, "formation_energy_eV_per_atom": -1.235, "structure_is_from": "the Materials Project"}, {"formula": "K2S", "space_group": "Fm-3m", "share_of_atoms": 0.333, "formation_energy_eV_per_atom": -1.27, "structure_is_from": "the Materials Project"}], "energy_above_that_mixture_meV_per_atom": 1}, "notes_on_the_results": {"notes": ["The formation energy is relative to bcc K, ferromagnetic fcc Co (lower in r²SCAN+rVV10 than its usual form), O₂ molecules and orthorhombic S₈."], "on_the_method": {"known_error": "On compounds with a large volume per atom in our tests, it missed measured formation enthalpies by 0.06 eV per atom and volumes by 1.7% on average. Its competing phases and elements may have used any of our builds. Put on one zero, their energies agreed within 0.13 meV per atom in nine of ten, but about one magnetic run in fifty ended in another state."}}, "run_times": {"relaxation_and_ground_state": ["r²SCAN+rVV10 single point, 8 runs: from 6 s (9 atoms, 75 k-points, light settings) to 29 s (9 atoms, 150 k-points, spin-polarised) on 4 vCPUs, summing to 2.4 min.", "r²SCAN+rVV10 single point, 4 runs (spin-polarised): from 5 s (18 atoms, 32 k-points, light settings) to 7 s (9 atoms, 256 k-points) on 16 vCPUs (AMD EPYC), summing to 23 s.", "r²SCAN+rVV10 relaxation (9 atoms, 72 k-points, spin-polarised, 5 steps): 11 s on 16 vCPUs (AMD EPYC).", "r²SCAN+rVV10 single point with band energies, 2 runs (18 atoms, 75 k-points, spin-polarised): 7 s (bands at 4 k-points) and 12 s (bands at 35 k-points) on 16 vCPUs (AMD EPYC).", "Together these used 24 vCPU-minutes."]}}